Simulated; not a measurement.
{"formula": "MgZrTi2", "space_group": "P4mm", "property": "electric field gradients and quadrupole couplings", "method": {"name": "r²SCAN", "program": "dft", "known_error": "In our tests on 74 crystals, 83 quadrupole couplings of various elements lay typically 10% from the measured ones, and within 25% four times in five, though small ones can be far off."}, "notes": ["The gradients are for atoms at rest. Vzz is the tensor's principal value of largest size. A coupling is the size of eQVzz/h, for the isotope's tabulated quadrupole moment Q (Stone, IAEA, INDC(NDS)-0833, 2021). A site's number counts its element's sites in the structure's order."], "caution": "Some of these results are doubtful; see the notes after them.", "values": {"sites": {"Mg": {"Vzz_1e21_V_per_m2": -1.45, "asymmetry": 0.0, "isotope": "25Mg", "quadrupole_coupling_size_MHz": 6.96, "highest_NQR_line_MHz": 2.09}, "Zr": {"Vzz_1e21_V_per_m2": -6.69, "asymmetry": 0.0, "isotope": "91Zr", "quadrupole_coupling_size_MHz": 28.5, "highest_NQR_line_MHz": 8.54}, "Ti1": {"Vzz_1e21_V_per_m2": -0.24, "asymmetry": 0.0, "Vzz_axis": "along c", "isotope": "49Ti", "quadrupole_coupling_size_MHz": 1.44, "highest_NQR_line_MHz": 0.308}, "Ti2": {"Vzz_1e21_V_per_m2": 0.32, "asymmetry": 0.0, "Vzz_axis": "along c", "isotope": "49Ti", "quadrupole_coupling_size_MHz": 1.93, "highest_NQR_line_MHz": 0.413}}}, "structure": {"cell": {"a": 2.953, "c": 9.172}, "sites": [["Mg", "1a", 0, 0, 0], ["Zr", "1b", 0.5, 0.5, 0.2861], ["Ti", "1a", 0, 0, 0.5246], ["Ti", "1b", 0.5, 0.5, 0.734]], "relaxed_in": "r²SCAN", "starting_structure": "a calculated one from the Alexandria database"}, "ground_state": {"method": "r²SCAN", "program": "dft", "energy_above_hull_meV_per_atom": 57, "magnetic_order": "none"}, "notes_on_the_results": {"notes": ["At Mg and Zr, a coarser mesh of k-points may change the gradient by up to a quarter, or by 0.04 × 10²¹ V/m² where it is small."]}, "run_times": {"this_property": ["r²SCAN single point with electric field gradients (4 atoms, 12,544 k-points): 19 s on 16 vCPUs (AMD EPYC).", "r²SCAN single point with electric field gradients (4 atoms, 4,704 k-points): 26 s on 4 vCPUs (AMD EPYC).", "Together these used 6.8 vCPU-minutes."]}}